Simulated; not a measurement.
{"material": "amorphous Hf₀.₈Nb₀.₂O₂.₁ on 4H-SiC", "family": "amorphous insulators on GaN and silicon carbide", "design": {"channel": "4H-SiC", "host": "Hf", "guest": "Nb", "share": 0.2, "nitrogen": 0}, "what": "one periodic stack of amorphous Hf₀.₈Nb₀.₂O₂.₁ and 4H-SiC(0001), with two interfaces", "formula": "Hf24Nb6C120H24O75Si120", "method": "Quenched from the melt with the learned potential PET-MAD, and partly relaxed in r²SCAN with the channel's inner planes held. The barriers use this stack's line-up, HSE06 edges for the channel, and dielectric-dependent PBE0 edges for the vibrating glass. The channel is two mirrored halves, whose backs are capped with hydrogen and face each other across a gap.", "check_against_measurements": {"summary": "Barriers for holes were compared with 18 photoemission values from three groups, mostly of simple oxides on GaN. A change of insulator within one group's values was 0.63 eV off, against 1.03 eV for predicting no change, but among the metal oxides alone it was hardly better than predicting no change. Barriers for electrons failed the same check (1.6 eV off, no better than no change), and oxynitrides, the interface's own dipole and the other properties are unchecked.", "properties": {"barrier for holes": {"bar": "missed, with an error in a change of 0.63 eV, where 0.5 was allowed and predicting no change gives 1.03", "least_change_taken_as_resolved": "0.65 eV"}}, "failed": {"barrier for electrons": "an error in a change of 1.63 eV, against a bar of 0.50 and 1.60 for predicting no change"}}, "known_limit": "Against 12 measured cases on GaN and SiC, ten of this method's conduction edges were within about 0.8 eV, as often high as low. MgO's was about 3 eV too low, and that of an oxide of Al and Ti 1.5 eV too high. So a change in the barrier for electrons between insulators was no better than predicting none.", "caveats": ["By our own rule, a cell is partly crystallised if its cations' strongest Bragg peak is over half a perfect crystal's. Glassy ones have 0.15 to 0.4 of it, and some lie between.", "The hybrid's gaps of these glasses can miss those of real films by about 2 eV either way. Silica's is 9.9 eV against a measured 8.9 (Afanas'ev and Stesmans, 2000), and MgO's barriers on GaN are 2.3 eV for holes and 0.1 for electrons, against a measured 1.2 and 2.8 (Supardan and colleagues, 2019)."], "against_photoemission": "This very pair wasn't compared. In the check's HfO₂ on 4H-SiC, the insulator's conduction edge over the channel's valence edge is 0.23 eV above one group's measured value, and the barrier for holes is 0.57 eV above one group's measured value. This design may miss by another amount.", "quench_ps": 13.8, "partly_crystallised": false, "strongest_bragg_peak_of_the_cations": 0.283, "barriers_ev": {"electrons": 0.355, "holes": 2.056}, "r2scan_gap_at_one_k_point_ev": 2.404, "largest_force_left_ev_angstrom": 0.137, "structure_from_learned_potential": {"lattice_angstrom": [[9.228, 5.328, 0.0], [-9.228, 5.328, 0.0], [0.0, 0.0, 43.817]], "sites_fractional": [["Si", 0.0072, 0.5058, 0.6245], ["Si", 0.1674, 0.8361, 0.6258], ["Si", 0.0028, 0.0046, 0.6254], ["Si", 0.1674, 0.337, 0.6259], ["Si", 0.3377, 0.674, 0.6261], ["Si", 0.3347, 0.1693, 0.6267], ["Si", 0.5023, 0.5114, 0.6271], ["Si", 0.6715, 0.8416, 0.6241], ["Si", 0.5006, 0.0037, 0.6262], ["Si", 0.6688, 0.3373, 0.6261], ["Si", 0.8351, 0.6678, 0.6263], ["Si", 0.8357, 0.1743, 0.625], ["C", 0.1722, 0.6736, 0.611], ["C", 0.334, 0.0031, 0.6114], ["C", 0.1703, 0.1711, 0.6115], ["C", 0.3351, 0.5055, 0.6121], ["C", 0.5031, 0.8388, 0.6111], ["C", 0.5015, 0.3403, 0.6132], ["C", 0.6699, 0.6721, 0.6116], ["C", 0.8369, 0.0064, 0.6112], ["C", 0.6659, 0.1701, 0.6114], ["C", 0.8355, 0.5019, 0.6115], ["C", 0.0006, 0.835, 0.6116], ["C", 0.003, 0.3375, 0.61], ["Si", 0.1679, 0.668, 0.568], ["Si", 0.3332, 0.0004, 0.5683], ["Si", 0.1674, 0.1675, 0.5683], ["Si", 0.3335, 0.5009, 0.5685], ["Si", 0.5002, 0.8343, 0.568], ["Si", 0.4999, 0.3347, 0.5688], ["Si", 0.6671, 0.6672, 0.5682], ["Si", 0.8341, 0.0012, 0.568], ["Si", 0.6663, 0.1673, 0.5682], ["Si", 0.8334, 0.4999, 0.5682], ["Si", 0.0, 0.8333, 0.5683], ["Si", 0.0005, 0.3339, 0.5677], ["C", 0.1667, 0.5, 0.5537], ["C", 0.3333, 0.8333, 0.5537], ["C", 0.1667, 1.0, 0.5537], ["C", 0.3333, 0.3333, 0.5537], ["C", 0.5, 0.6667, 0.5537], ["C", 0.5, 0.1667, 0.5537], ["C", 0.6667, 0.5, 0.5537], ["C", 0.8333, 0.8333, 0.5537], ["C", 0.6667, 1.0, 0.5537], ["C", 0.8333, 0.3333, 0.5537], ["C", 0.0, 0.6667, 0.5537], ["C", 0.0, 0.1667, 0.5537], ["Si", 0.1667, 0.5, 0.5105], ["Si", 0.3333, 0.8333, 0.5105], ["Si", 0.1667, 1.0, 0.5105], ["Si", 0.3333, 0.3333, 0.5105], ["Si", 0.5, 0.6667, 0.5105], ["Si", 0.5, 0.1667, 0.5105], ["Si", 0.6667, 0.5, 0.5105], ["Si", 0.8333, 0.8333, 0.5105], ["Si", 0.6667, 1.0, 0.5105], ["Si", 0.8333, 0.3333, 0.5105], ["Si", 0.0, 0.6667, 0.5105], ["Si", 0.0, 0.1667, 0.5105], ["C", 0.1667, 0.6667, 0.4961], ["C", 0.3333, 0.0, 0.4961], ["C", 0.1667, 0.1667, 0.4961], ["C", 0.3333, 0.5, 0.4961], ["C", 0.5, 0.8333, 0.4961], ["C", 0.5, 0.3333, 0.4961], ["C", 0.6667, 0.6667, 0.4961], ["C", 0.8333, 0.0, 0.4961], ["C", 0.6667, 0.1667, 0.4961], ["C", 0.8333, 0.5, 0.4961], ["C", 0.0, 0.8333, 0.4961], ["C", 0.0, 0.3333, 0.4961], ["Si", 0.1667, 0.6667, 0.453], ["Si", 0.3333, 0.0, 0.453], ["Si", 0.1667, 0.1667, 0.453], ["Si", 0.3333, 0.5, 0.453], ["Si", 0.5, 0.8333, 0.453], ["Si", 0.5, 0.3333, 0.453], ["Si", 0.6667, 0.6667, 0.453], ["Si", 0.8333, 0.0, 0.453], ["Si", 0.6667, 0.1667, 0.453], ["Si", 0.8333, 0.5, 0.453], ["Si", 0.0, 0.8333, 0.453], ["Si", 0.0, 0.3333, 0.453], ["C", 1.0, 0.5, 0.4388], ["C", 0.1667, 0.8333, 0.4388], ["C", 0.0, 0.0, 0.4388], ["C", 0.1667, 0.3333, 0.4388], ["C", 0.3333, 0.6667, 0.4388], ["C", 0.3333, 0.1667, 0.4388], ["C", 0.5, 0.5, 0.4388], ["C", 0.6667, 0.8333, 0.4388], ["C", 0.5, 1.0, 0.4388], ["C", 0.6667, 0.3333, 0.4388], ["C", 0.8333, 0.6667, 0.4388], ["C", 0.8333, 0.1667, 0.4388], ["Si", 1.0, 0.5, 0.3956], ["Si", 0.1667, 0.8333, 0.3956], ["Si", 0.0, 0.0, 0.3956], ["Si", 0.1667, 0.3333, 0.3956], ["Si", 0.3333, 0.6667, 0.3956], ["Si", 0.3333, 0.1667, 0.3956], ["Si", 0.5, 0.5, 0.3956], ["Si", 0.6667, 0.8333, 0.3956], ["Si", 0.5, 1.0, 0.3956], ["Si", 0.6667, 0.3333, 0.3956], ["Si", 0.8333, 0.6667, 0.3956], ["Si", 0.8333, 0.1667, 0.3956], ["C", 0.1667, 0.6667, 0.3812], ["C", 0.3333, 0.0, 0.3812], ["C", 0.1667, 0.1667, 0.3812], ["C", 0.3333, 0.5, 0.3812], ["C", 0.5, 0.8333, 0.3812], ["C", 0.5, 0.3333, 0.3812], ["C", 0.6667, 0.6667, 0.3812], ["C", 0.8333, 0.0, 0.3812], ["C", 0.6667, 0.1667, 0.3812], ["C", 0.8333, 0.5, 0.3812], ["C", 0.0, 0.8333, 0.3812], ["C", 0.0, 0.3333, 0.3812], ["H", 0.1667, 0.6667, 0.3568], ["H", 0.3333, 0.0, 0.3568], ["H", 0.1667, 0.1667, 0.3568], ["H", 0.3333, 0.5, 0.3568], ["H", 0.5, 0.8333, 0.3568], ["H", 0.5, 0.3333, 0.3568], ["H", 0.6667, 0.6667, 0.3568], ["H", 0.8333, 0.0, 0.3568], ["H", 0.6667, 0.1667, 0.3568], ["H", 0.8333, 0.5, 0.3568], ["H", 0.0, 0.8333, 0.3568], ["H", 0.0, 0.3333, 0.3568], ["Si", 0.9954, 0.4931, 0.9998], ["Si", 0.1623, 0.8302, 0.9999], ["Si", 0.998, 0.9983, 0.9992], ["Si", 0.1648, 0.3268, 0.0002], ["Si", 0.3262, 0.6612, 0.9993], ["Si", 0.3321, 0.1632, 0.0007], ["Si", 0.5009, 0.4955, 0.0], ["Si", 0.6589, 0.8247, 0.0005], ["Si", 0.4946, 0.9925, 0.9991], ["Si", 0.6627, 0.3271, 0.9992], ["Si", 0.8304, 0.6637, 0.0004], ["Si", 0.8249, 0.1568, 0.0002], ["C", 0.161, 0.6619, 0.0143], ["C", 0.3308, 0.9957, 0.014], ["C", 0.1644, 0.1618, 0.0147], ["C", 0.3318, 0.4962, 0.0131], ["C", 0.4945, 0.8275, 0.0143], ["C", 0.499, 0.3297, 0.0147], ["C", 0.6636, 0.6625, 0.015], ["C", 0.8287, 0.9931, 0.0137], ["C", 0.6613, 0.1609, 0.0141], ["C", 0.8295, 0.4952, 0.0137], ["C", 0.9971, 0.8319, 0.0139], ["C", 0.9959, 0.326, 0.0138], ["Si", 0.1656, 0.6659, 0.0573], ["Si", 0.3332, 0.9993, 0.0572], ["Si", 0.1662, 0.1657, 0.0576], ["Si", 0.3332, 0.4995, 0.0569], ["Si", 0.4989, 0.8324, 0.0573], ["Si", 0.5002, 0.3329, 0.0575], ["Si", 0.666, 0.666, 0.0577], ["Si", 0.8327, 0.9988, 0.0572], ["Si", 0.6655, 0.1657, 0.0573], ["Si", 0.8325, 0.4991, 0.0571], ["Si", 0.9996, 0.8335, 0.0572], ["Si", 0.9993, 0.3321, 0.0572], ["C", 0.1667, 0.5, 0.0717], ["C", 0.3333, 0.8333, 0.0717], ["C", 0.1667, 1.0, 0.0717], ["C", 0.3333, 0.3333, 0.0717], ["C", 0.5, 0.6667, 0.0717], ["C", 0.5, 0.1667, 0.0717], ["C", 0.6667, 0.5, 0.0717], ["C", 0.8333, 0.8333, 0.0717], ["C", 0.6667, 1.0, 0.0717], ["C", 0.8333, 0.3333, 0.0717], ["C", 0.0, 0.6667, 0.0717], ["C", 0.0, 0.1667, 0.0717], ["Si", 0.1667, 0.5, 0.1149], ["Si", 0.3333, 0.8333, 0.1149], ["Si", 0.1667, 1.0, 0.1149], ["Si", 0.3333, 0.3333, 0.1149], ["Si", 0.5, 0.6667, 0.1149], ["Si", 0.5, 0.1667, 0.1149], ["Si", 0.6667, 0.5, 0.1149], ["Si", 0.8333, 0.8333, 0.1149], ["Si", 0.6667, 1.0, 0.1149], ["Si", 0.8333, 0.3333, 0.1149], ["Si", 0.0, 0.6667, 0.1149], ["Si", 0.0, 0.1667, 0.1149], ["C", 0.1667, 0.6667, 0.1293], ["C", 0.3333, 0.0, 0.1293], ["C", 0.1667, 0.1667, 0.1293], ["C", 0.3333, 0.5, 0.1293], ["C", 0.5, 0.8333, 0.1293], ["C", 0.5, 0.3333, 0.1293], ["C", 0.6667, 0.6667, 0.1293], ["C", 0.8333, 0.0, 0.1293], ["C", 0.6667, 0.1667, 0.1293], ["C", 0.8333, 0.5, 0.1293], ["C", 0.0, 0.8333, 0.1293], ["C", 0.0, 0.3333, 0.1293], ["Si", 0.1667, 0.6667, 0.1724], ["Si", 0.3333, 0.0, 0.1724], ["Si", 0.1667, 0.1667, 0.1724], ["Si", 0.3333, 0.5, 0.1724], ["Si", 0.5, 0.8333, 0.1724], ["Si", 0.5, 0.3333, 0.1724], ["Si", 0.6667, 0.6667, 0.1724], ["Si", 0.8333, 0.0, 0.1724], ["Si", 0.6667, 0.1667, 0.1724], ["Si", 0.8333, 0.5, 0.1724], ["Si", 0.0, 0.8333, 0.1724], ["Si", 0.0, 0.3333, 0.1724], ["C", 1.0, 0.5, 0.1866], ["C", 0.1667, 0.8333, 0.1866], ["C", 0.0, 0.0, 0.1866], ["C", 0.1667, 0.3333, 0.1866], ["C", 0.3333, 0.6667, 0.1866], ["C", 0.3333, 0.1667, 0.1866], ["C", 0.5, 0.5, 0.1866], ["C", 0.6667, 0.8333, 0.1866], ["C", 0.5, 1.0, 0.1866], ["C", 0.6667, 0.3333, 0.1866], ["C", 0.8333, 0.6667, 0.1866], ["C", 0.8333, 0.1667, 0.1866], ["Si", 1.0, 0.5, 0.2299], ["Si", 0.1667, 0.8333, 0.2299], ["Si", 0.0, 0.0, 0.2299], ["Si", 0.1667, 0.3333, 0.2299], ["Si", 0.3333, 0.6667, 0.2299], ["Si", 0.3333, 0.1667, 0.2299], ["Si", 0.5, 0.5, 0.2299], ["Si", 0.6667, 0.8333, 0.2299], ["Si", 0.5, 1.0, 0.2299], ["Si", 0.6667, 0.3333, 0.2299], ["Si", 0.8333, 0.6667, 0.2299], ["Si", 0.8333, 0.1667, 0.2299], ["C", 0.1667, 0.6667, 0.2442], ["C", 0.3333, 0.0, 0.2442], ["C", 0.1667, 0.1667, 0.2442], ["C", 0.3333, 0.5, 0.2442], ["C", 0.5, 0.8333, 0.2442], ["C", 0.5, 0.3333, 0.2442], ["C", 0.6667, 0.6667, 0.2442], ["C", 0.8333, 0.0, 0.2442], ["C", 0.6667, 0.1667, 0.2442], ["C", 0.8333, 0.5, 0.2442], ["C", 0.0, 0.8333, 0.2442], ["C", 0.0, 0.3333, 0.2442], ["H", 0.1667, 0.6667, 0.2687], ["H", 0.3333, 0.0, 0.2687], ["H", 0.1667, 0.1667, 0.2687], ["H", 0.3333, 0.5, 0.2687], ["H", 0.5, 0.8333, 0.2687], ["H", 0.5, 0.3333, 0.2687], ["H", 0.6667, 0.6667, 0.2687], ["H", 0.8333, 0.0, 0.2687], ["H", 0.6667, 0.1667, 0.2687], ["H", 0.8333, 0.5, 0.2687], ["H", 0.0, 0.8333, 0.2687], ["H", 0.0, 0.3333, 0.2687], ["O", 0.1583, 0.3383, 0.6629], ["Hf", 0.5267, 0.4673, 0.86], ["Hf", 0.2517, 0.0748, 0.8778], ["O", 0.6562, 0.3163, 0.9611], ["Nb", 0.758, 0.0937, 0.7451], ["O", 0.669, 0.8464, 0.6625], ["O", 0.5538, 0.1196, 0.8357], ["O", 0.8935, 0.3652, 0.8547], ["O", 0.1264, 0.4298, 0.73], ["Nb", 0.0927, 0.1675, 0.9306], ["O", 0.0022, 0.6343, 0.7887], ["O", 0.3756, 0.2505, 0.8471], ["O", 0.8266, 0.6505, 0.6633], ["O", 0.171, 0.6802, 0.734], ["O", 0.8061, 0.5621, 0.7455], ["Hf", 0.6061, 0.9404, 0.929], ["O", 0.3659, 0.0448, 0.7852], ["Hf", 0.3023, 0.6052, 0.7563], ["O", 0.9848, 0.4746, 0.9626], ["O", 0.3801, 0.4702, 0.7511], ["O", 0.7207, 0.9001, 0.7286], ["Hf", 0.1168, 0.2455, 0.7463], ["O", 0.645, 0.6852, 0.8589], ["Hf", 0.9649, 0.4956, 0.7525], ["O", 0.3238, 0.9834, 0.7113], ["O", 0.8403, 0.1906, 0.6617], ["O", 0.6454, 0.8108, 0.9627], ["O", 0.7242, 0.8544, 0.9094], ["O", 0.9371, 0.1747, 0.7183], ["Hf", 0.9996, 0.052, 0.8108], ["O", 0.7828, 0.4008, 0.9061], ["Nb", 0.3612, 0.196, 0.804], ["O", 0.0121, 0.0055, 0.6621], ["O", 0.6283, 0.1173, 0.7218], ["O", 0.4289, 0.7343, 0.7185], ["O", 0.042, 0.016, 0.8933], ["Hf", 0.5842, 0.7278, 0.8169], ["O", 0.3548, 0.6935, 0.6639], ["O", 0.6748, 0.687, 0.7787], ["O", 0.8855, 0.4314, 0.7095], ["O", 0.1495, 0.014, 0.834], ["Hf", 0.8635, 0.3134, 0.9339], ["Hf", 0.8435, 0.8263, 0.7489], ["O", 0.0912, 0.6102, 0.9034], ["Hf", 0.4882, 0.306, 0.9336], ["O", 0.0046, 0.0172, 0.9613], ["Hf", 0.9111, 0.5674, 0.8766], ["Hf", 0.6858, 0.6667, 0.9337], ["O", 0.9986, 0.2555, 0.9137], ["O", 0.3374, 0.1571, 0.6644], ["O", 0.2754, 0.2321, 0.9107], ["O", 0.1617, 0.3078, 0.9629], ["Nb", 0.5608, 0.712, 0.6918], ["O", 0.4319, 0.7466, 0.787], ["Hf", 0.6685, 0.238, 0.8702], ["Hf", 0.5778, 0.4886, 0.7552], ["O", 0.4823, 0.1918, 0.8959], ["Hf", 0.2815, 0.788, 0.6964], ["O", 0.0779, 0.6256, 0.8445], ["Hf", 0.2925, 0.7453, 0.8636], ["Hf", 0.7565, 0.5088, 0.6976], ["O", 0.2061, 0.2068, 0.7868], ["Hf", 0.1424, 0.002, 0.6933], ["O", 0.6651, 0.6444, 0.7163], ["O", 0.8395, 0.6877, 0.9019], ["O", 0.6599, 0.3343, 0.6644], ["O", 0.0263, 0.5134, 0.6611], ["O", 0.419, 0.8046, 0.9067], ["O", 0.5623, 0.3541, 0.7179], ["O", 0.2689, 0.8485, 0.8253], ["O", 0.5203, 0.4939, 0.9626], ["O", 0.1679, 0.8352, 0.6641], ["Hf", 0.5039, 0.1614, 0.6937], ["O", 0.9277, 0.7391, 0.8477], ["O", 0.9354, 0.0573, 0.7672], ["O", 0.53, 0.3408, 0.7875], ["O", 0.5431, 0.489, 0.9069], ["O", 0.8152, 0.9242, 0.8327], ["O", 0.9843, 0.8679, 0.7882], ["O", 0.2447, 0.8901, 0.8882], ["O", 0.4598, 0.5202, 0.8215], ["Nb", 0.0653, 0.7816, 0.8155], ["O", 0.0446, 0.2412, 0.831], ["O", 0.1615, 0.8315, 0.9627], ["O", 0.7012, 0.1229, 0.9047], ["O", 0.1356, 0.4861, 0.79], ["O", 0.804, 0.1416, 0.9627], ["O", 0.3092, 0.6607, 0.9623], ["O", 0.6586, 0.0129, 0.7824], ["O", 0.51, 0.549, 0.6648], ["O", 0.8615, 0.289, 0.7645], ["O", 0.8229, 0.6687, 0.9635], ["Hf", 0.8459, 0.8483, 0.8742], ["O", 0.9925, 0.8541, 0.7198], ["O", 0.4924, 0.9767, 0.9616], ["Nb", 0.0782, 0.4293, 0.8326], ["Hf", 0.478, 0.9553, 0.8061], ["O", 0.2414, 0.5284, 0.8568], ["O", 0.4889, 0.8289, 0.8424], ["O", 0.2045, 0.1719, 0.7201], ["Hf", 0.9994, 0.3409, 0.6868], ["Hf", 0.2335, 0.7474, 0.9326], ["O", 0.3409, 0.1733, 0.9636], ["O", 0.692, 0.4376, 0.8552], ["O", 0.4942, 0.006, 0.6637]]}, "structure_after_r2scan": {"lattice_angstrom": [[9.228, 5.328, 0.0], [-9.228, 5.328, 0.0], [0.0, 0.0, 43.817]], "sites_fractional": [["Si", 0.0063, 0.5042, 0.6242], ["Si", 0.1683, 0.8348, 0.6258], ["Si", 0.0046, 0.0036, 0.626], ["Si", 0.1672, 0.3358, 0.6259], ["Si", 0.3366, 0.6699, 0.625], ["Si", 0.3369, 0.1679, 0.6269], ["Si", 0.4999, 0.5037, 0.6246], ["Si", 0.6709, 0.8377, 0.6238], ["Si", 0.5006, 0.0009, 0.6266], ["Si", 0.6699, 0.3362, 0.6261], ["Si", 0.8345, 0.6665, 0.6257], ["Si", 0.8368, 0.1733, 0.6258], ["C", 0.1718, 0.6718, 0.6108], ["C", 0.3349, 0.0014, 0.6116], ["C", 0.1713, 0.1702, 0.6119], ["C", 0.3339, 0.5023, 0.6111], ["C", 0.5031, 0.8367, 0.6112], ["C", 0.5024, 0.3366, 0.6124], ["C", 0.6687, 0.6691, 0.611], ["C", 0.8372, 0.0045, 0.612], ["C", 0.6665, 0.168, 0.6121], ["C", 0.8355, 0.501, 0.6112], ["C", 0.0011, 0.8341, 0.6118], ["C", 0.0025, 0.3357, 0.61], ["Si", 0.1678, 0.6678, 0.5679], ["Si", 0.3334, 0.0001, 0.5684], ["Si", 0.1677, 0.1673, 0.5686], ["Si", 0.3328, 0.5001, 0.568], ["Si", 0.5002, 0.8341, 0.568], ["Si", 0.5, 0.3336, 0.5685], ["Si", 0.667, 0.6669, 0.5679], ["Si", 0.8343, 0.0011, 0.5683], ["Si", 0.6664, 0.1669, 0.5685], ["Si", 0.8334, 0.4996, 0.5681], ["Si", 0.0003, 0.8333, 0.5684], ["Si", 0.0003, 0.3334, 0.5678], ["C", 0.1667, 0.5, 0.5537], ["C", 0.3333, 0.8333, 0.5537], ["C", 0.1667, 1.0, 0.5537], ["C", 0.3333, 0.3333, 0.5537], ["C", 0.5, 0.6667, 0.5537], ["C", 0.5, 0.1667, 0.5537], ["C", 0.6667, 0.5, 0.5537], ["C", 0.8333, 0.8333, 0.5537], ["C", 0.6667, 1.0, 0.5537], ["C", 0.8333, 0.3333, 0.5537], ["C", 0.0, 0.6667, 0.5537], ["C", 0.0, 0.1667, 0.5537], ["Si", 0.1667, 0.5, 0.5105], ["Si", 0.3333, 0.8333, 0.5105], ["Si", 0.1667, 1.0, 0.5105], ["Si", 0.3333, 0.3333, 0.5105], ["Si", 0.5, 0.6667, 0.5105], ["Si", 0.5, 0.1667, 0.5105], ["Si", 0.6667, 0.5, 0.5105], ["Si", 0.8333, 0.8333, 0.5105], ["Si", 0.6667, 1.0, 0.5105], ["Si", 0.8333, 0.3333, 0.5105], ["Si", 0.0, 0.6667, 0.5105], ["Si", 0.0, 0.1667, 0.5105], ["C", 0.1667, 0.6667, 0.4961], ["C", 0.3333, 0.0, 0.4961], ["C", 0.1667, 0.1667, 0.4961], ["C", 0.3333, 0.5, 0.4961], ["C", 0.5, 0.8333, 0.4961], ["C", 0.5, 0.3333, 0.4961], ["C", 0.6667, 0.6667, 0.4961], ["C", 0.8333, 0.0, 0.4961], ["C", 0.6667, 0.1667, 0.4961], ["C", 0.8333, 0.5, 0.4961], ["C", 0.0, 0.8333, 0.4961], ["C", 0.0, 0.3333, 0.4961], ["Si", 0.1667, 0.6667, 0.453], ["Si", 0.3333, 0.0, 0.453], ["Si", 0.1667, 0.1667, 0.453], ["Si", 0.3333, 0.5, 0.453], ["Si", 0.5, 0.8333, 0.453], ["Si", 0.5, 0.3333, 0.453], ["Si", 0.6667, 0.6667, 0.453], ["Si", 0.8333, 0.0, 0.453], ["Si", 0.6667, 0.1667, 0.453], ["Si", 0.8333, 0.5, 0.453], ["Si", 0.0, 0.8333, 0.453], ["Si", 0.0, 0.3333, 0.453], ["C", 1.0, 0.5, 0.4388], ["C", 0.1667, 0.8333, 0.4388], ["C", 0.0, 0.0, 0.4388], ["C", 0.1667, 0.3333, 0.4388], ["C", 0.3333, 0.6667, 0.4388], ["C", 0.3333, 0.1667, 0.4388], ["C", 0.5, 0.5, 0.4388], ["C", 0.6667, 0.8333, 0.4388], ["C", 0.5, 1.0, 0.4388], ["C", 0.6667, 0.3333, 0.4388], ["C", 0.8333, 0.6667, 0.4388], ["C", 0.8333, 0.1667, 0.4388], ["Si", 1.0, 0.5, 0.3956], ["Si", 0.1667, 0.8333, 0.3956], ["Si", 0.0, 0.0, 0.3956], ["Si", 0.1667, 0.3333, 0.3956], ["Si", 0.3333, 0.6667, 0.3956], ["Si", 0.3333, 0.1667, 0.3956], ["Si", 0.5, 0.5, 0.3956], ["Si", 0.6667, 0.8333, 0.3956], ["Si", 0.5, 1.0, 0.3956], ["Si", 0.6667, 0.3333, 0.3956], ["Si", 0.8333, 0.6667, 0.3956], ["Si", 0.8333, 0.1667, 0.3956], ["C", 0.1667, 0.6667, 0.3812], ["C", 0.3333, 0.0, 0.3812], ["C", 0.1667, 0.1667, 0.3812], ["C", 0.3333, 0.5, 0.3812], ["C", 0.5, 0.8333, 0.3812], ["C", 0.5, 0.3333, 0.3812], ["C", 0.6667, 0.6667, 0.3812], ["C", 0.8333, 0.0, 0.3812], ["C", 0.6667, 0.1667, 0.3812], ["C", 0.8333, 0.5, 0.3812], ["C", 0.0, 0.8333, 0.3812], ["C", 0.0, 0.3333, 0.3812], ["H", 0.1667, 0.6667, 0.3568], ["H", 0.3333, 0.0, 0.3568], ["H", 0.1667, 0.1667, 0.3568], ["H", 0.3333, 0.5, 0.3568], ["H", 0.5, 0.8333, 0.3568], ["H", 0.5, 0.3333, 0.3568], ["H", 0.6667, 0.6667, 0.3568], ["H", 0.8333, 0.0, 0.3568], ["H", 0.6667, 0.1667, 0.3568], ["H", 0.8333, 0.5, 0.3568], ["H", 0.0, 0.8333, 0.3568], ["H", 0.0, 0.3333, 0.3568], ["Si", 0.9963, 0.4948, 0.9999], ["Si", 0.1626, 0.8319, 0.0001], ["Si", 0.9994, 0.001, 0.9991], ["Si", 0.1662, 0.3295, 0.0005], ["Si", 0.3268, 0.6623, 0.9995], ["Si", 0.3329, 0.165, 0.0003], ["Si", 0.5023, 0.4988, 0.0003], ["Si", 0.6603, 0.8269, 0.0006], ["Si", 0.4931, 0.9925, 0.9988], ["Si", 0.6639, 0.3291, 0.999], ["Si", 0.8316, 0.6655, 0.0004], ["Si", 0.8239, 0.157, 0.0002], ["C", 0.1616, 0.6632, 0.0142], ["C", 0.3311, 0.9975, 0.014], ["C", 0.1657, 0.1638, 0.0146], ["C", 0.3328, 0.4981, 0.0133], ["C", 0.4952, 0.8289, 0.0142], ["C", 0.4998, 0.3315, 0.0143], ["C", 0.665, 0.6648, 0.0151], ["C", 0.8297, 0.9948, 0.0137], ["C", 0.6607, 0.1616, 0.0137], ["C", 0.8304, 0.4968, 0.0137], ["C", 0.9977, 0.8337, 0.0138], ["C", 0.9958, 0.3266, 0.0136], ["Si", 0.1656, 0.666, 0.0572], ["Si", 0.3333, 0.9997, 0.0572], ["Si", 0.1663, 0.1658, 0.0575], ["Si", 0.3335, 0.4999, 0.0571], ["Si", 0.4989, 0.8325, 0.0573], ["Si", 0.5004, 0.3331, 0.0574], ["Si", 0.6662, 0.6664, 0.0577], ["Si", 0.8329, 0.999, 0.0572], ["Si", 0.6651, 0.1657, 0.0571], ["Si", 0.8326, 0.4993, 0.0571], ["Si", 0.9997, 0.8338, 0.0572], ["Si", 0.999, 0.3318, 0.0571], ["C", 0.1667, 0.5, 0.0717], ["C", 0.3333, 0.8333, 0.0717], ["C", 0.1667, 1.0, 0.0717], ["C", 0.3333, 0.3333, 0.0717], ["C", 0.5, 0.6667, 0.0717], ["C", 0.5, 0.1667, 0.0717], ["C", 0.6667, 0.5, 0.0717], ["C", 0.8333, 0.8333, 0.0717], ["C", 0.6667, 1.0, 0.0717], ["C", 0.8333, 0.3333, 0.0717], ["C", 0.0, 0.6667, 0.0717], ["C", 0.0, 0.1667, 0.0717], ["Si", 0.1667, 0.5, 0.1149], ["Si", 0.3333, 0.8333, 0.1149], ["Si", 0.1667, 1.0, 0.1149], ["Si", 0.3333, 0.3333, 0.1149], ["Si", 0.5, 0.6667, 0.1149], ["Si", 0.5, 0.1667, 0.1149], ["Si", 0.6667, 0.5, 0.1149], ["Si", 0.8333, 0.8333, 0.1149], ["Si", 0.6667, 1.0, 0.1149], ["Si", 0.8333, 0.3333, 0.1149], ["Si", 0.0, 0.6667, 0.1149], ["Si", 0.0, 0.1667, 0.1149], ["C", 0.1667, 0.6667, 0.1293], ["C", 0.3333, 0.0, 0.1293], ["C", 0.1667, 0.1667, 0.1293], ["C", 0.3333, 0.5, 0.1293], ["C", 0.5, 0.8333, 0.1293], ["C", 0.5, 0.3333, 0.1293], ["C", 0.6667, 0.6667, 0.1293], ["C", 0.8333, 0.0, 0.1293], ["C", 0.6667, 0.1667, 0.1293], ["C", 0.8333, 0.5, 0.1293], ["C", 0.0, 0.8333, 0.1293], ["C", 0.0, 0.3333, 0.1293], ["Si", 0.1667, 0.6667, 0.1724], ["Si", 0.3333, 0.0, 0.1724], ["Si", 0.1667, 0.1667, 0.1724], ["Si", 0.3333, 0.5, 0.1724], ["Si", 0.5, 0.8333, 0.1724], ["Si", 0.5, 0.3333, 0.1724], ["Si", 0.6667, 0.6667, 0.1724], ["Si", 0.8333, 0.0, 0.1724], ["Si", 0.6667, 0.1667, 0.1724], ["Si", 0.8333, 0.5, 0.1724], ["Si", 0.0, 0.8333, 0.1724], ["Si", 0.0, 0.3333, 0.1724], ["C", 1.0, 0.5, 0.1866], ["C", 0.1667, 0.8333, 0.1866], ["C", 0.0, 0.0, 0.1866], ["C", 0.1667, 0.3333, 0.1866], ["C", 0.3333, 0.6667, 0.1866], ["C", 0.3333, 0.1667, 0.1866], ["C", 0.5, 0.5, 0.1866], ["C", 0.6667, 0.8333, 0.1866], ["C", 0.5, 1.0, 0.1866], ["C", 0.6667, 0.3333, 0.1866], ["C", 0.8333, 0.6667, 0.1866], ["C", 0.8333, 0.1667, 0.1866], ["Si", 1.0, 0.5, 0.2299], ["Si", 0.1667, 0.8333, 0.2299], ["Si", 0.0, 0.0, 0.2299], ["Si", 0.1667, 0.3333, 0.2299], ["Si", 0.3333, 0.6667, 0.2299], ["Si", 0.3333, 0.1667, 0.2299], ["Si", 0.5, 0.5, 0.2299], ["Si", 0.6667, 0.8333, 0.2299], ["Si", 0.5, 1.0, 0.2299], ["Si", 0.6667, 0.3333, 0.2299], ["Si", 0.8333, 0.6667, 0.2299], ["Si", 0.8333, 0.1667, 0.2299], ["C", 0.1667, 0.6667, 0.2442], ["C", 0.3333, 0.0, 0.2442], ["C", 0.1667, 0.1667, 0.2442], ["C", 0.3333, 0.5, 0.2442], ["C", 0.5, 0.8333, 0.2442], ["C", 0.5, 0.3333, 0.2442], ["C", 0.6667, 0.6667, 0.2442], ["C", 0.8333, 0.0, 0.2442], ["C", 0.6667, 0.1667, 0.2442], ["C", 0.8333, 0.5, 0.2442], ["C", 0.0, 0.8333, 0.2442], ["C", 0.0, 0.3333, 0.2442], ["H", 0.1667, 0.6667, 0.2687], ["H", 0.3333, 0.0, 0.2687], ["H", 0.1667, 0.1667, 0.2687], ["H", 0.3333, 0.5, 0.2687], ["H", 0.5, 0.8333, 0.2687], ["H", 0.5, 0.3333, 0.2687], ["H", 0.6667, 0.6667, 0.2687], ["H", 0.8333, 0.0, 0.2687], ["H", 0.6667, 0.1667, 0.2687], ["H", 0.8333, 0.5, 0.2687], ["H", 0.0, 0.8333, 0.2687], ["H", 0.0, 0.3333, 0.2687], ["O", 0.1603, 0.343, 0.6629], ["Hf", 0.5438, 0.4957, 0.8601], ["Hf", 0.2767, 0.107, 0.8778], ["O", 0.6612, 0.3213, 0.9606], ["Nb", 0.7889, 0.1145, 0.7491], ["O", 0.6645, 0.8314, 0.6624], ["O", 0.5465, 0.1479, 0.835], ["O", 0.9079, 0.3837, 0.8531], ["O", 0.1382, 0.4525, 0.7304], ["Nb", 0.1011, 0.178, 0.9311], ["O", 0.0119, 0.6685, 0.7866], ["O", 0.3913, 0.2833, 0.8479], ["O", 0.823, 0.6518, 0.6627], ["O", 0.1928, 0.7053, 0.734], ["O", 0.8128, 0.5836, 0.7438], ["Hf", 0.6247, 0.9601, 0.9296], ["O", 0.3903, 0.0623, 0.7831], ["Hf", 0.3162, 0.6302, 0.7562], ["O", 0.9853, 0.4749, 0.9627], ["O", 0.3812, 0.4797, 0.7515], ["O", 0.7837, 0.9314, 0.7424], ["Hf", 0.1524, 0.2798, 0.7478], ["O", 0.6701, 0.7134, 0.8576], ["Hf", 0.9783, 0.515, 0.7525], ["O", 0.3378, 0.9959, 0.7116], ["O", 0.845, 0.1933, 0.6626], ["O", 0.65, 0.8178, 0.9627], ["O", 0.7421, 0.8769, 0.9098], ["O", 0.957, 0.1947, 0.7208], ["Hf", 0.0344, 0.0939, 0.813], ["O", 0.8074, 0.4217, 0.905], ["Nb", 0.3905, 0.209, 0.8059], ["O", 0.0179, 0.0068, 0.6627], ["O", 0.6489, 0.1185, 0.7227], ["O", 0.4435, 0.7427, 0.7171], ["O", 0.0635, 0.0377, 0.8932], ["Hf", 0.6045, 0.7542, 0.8163], ["O", 0.3536, 0.6833, 0.6632], ["O", 0.6839, 0.6872, 0.7798], ["O", 0.8958, 0.4478, 0.7099], ["O", 0.1855, 0.0376, 0.8333], ["Hf", 0.859, 0.3177, 0.9348], ["Hf", 0.8716, 0.8115, 0.7522], ["O", 0.1208, 0.652, 0.9025], ["Hf", 0.4911, 0.3242, 0.9346], ["O", 0.0078, 0.0247, 0.9611], ["Hf", 0.9321, 0.595, 0.8775], ["Hf", 0.6989, 0.6846, 0.9336], ["O", 0.9971, 0.257, 0.9154], ["O", 0.3464, 0.1589, 0.6645], ["O", 0.2887, 0.2568, 0.9117], ["O", 0.1702, 0.3182, 0.9631], ["Nb", 0.5385, 0.6842, 0.6872], ["O", 0.4538, 0.7743, 0.7855], ["Hf", 0.6831, 0.2643, 0.8692], ["Hf", 0.5801, 0.4968, 0.7552], ["O", 0.5028, 0.2247, 0.8959], ["Hf", 0.3001, 0.805, 0.6953], ["O", 0.0896, 0.6478, 0.8439], ["Hf", 0.3115, 0.7717, 0.8642], ["Hf", 0.76, 0.5133, 0.6969], ["O", 0.2448, 0.2299, 0.7873], ["Hf", 0.1559, 0.0155, 0.6937], ["O", 0.6499, 0.643, 0.7145], ["O", 0.8556, 0.7095, 0.9021], ["O", 0.665, 0.3354, 0.6645], ["O", 0.0231, 0.5126, 0.6607], ["O", 0.4413, 0.8246, 0.9065], ["O", 0.5725, 0.357, 0.7191], ["O", 0.2847, 0.8589, 0.8233], ["O", 0.5256, 0.5029, 0.9627], ["O", 0.1749, 0.8363, 0.664], ["Hf", 0.5237, 0.1646, 0.6957], ["O", 0.9519, 0.7701, 0.8483], ["O", 0.982, 0.1535, 0.7755], ["O", 0.5522, 0.365, 0.7893], ["O", 0.557, 0.512, 0.9069], ["O", 0.8496, 0.9635, 0.8346], ["O", 0.0056, 0.9067, 0.7887], ["O", 0.2781, 0.9274, 0.8865], ["O", 0.472, 0.5522, 0.8225], ["Nb", 0.0865, 0.8083, 0.8159], ["O", 0.0894, 0.2775, 0.8362], ["O", 0.1645, 0.8363, 0.963], ["O", 0.7044, 0.1398, 0.904], ["O", 0.1489, 0.5128, 0.7903], ["O", 0.7956, 0.1376, 0.9624], ["O", 0.3112, 0.6622, 0.9623], ["O", 0.6878, 0.0395, 0.7874], ["O", 0.4965, 0.5219, 0.6627], ["O", 0.8617, 0.3172, 0.7654], ["O", 0.8263, 0.6718, 0.9635], ["Hf", 0.8654, 0.8747, 0.8745], ["O", 0.0138, 0.8589, 0.7199], ["O", 0.4836, 0.9715, 0.9609], ["Nb", 0.097, 0.4536, 0.8333], ["Hf", 0.4983, 0.9783, 0.8058], ["O", 0.2584, 0.5583, 0.8577], ["O", 0.5092, 0.8557, 0.8423], ["O", 0.2125, 0.1816, 0.7204], ["Hf", 0.004, 0.3472, 0.6874], ["Hf", 0.2625, 0.7748, 0.9342], ["O", 0.3435, 0.1776, 0.9631], ["O", 0.7093, 0.4641, 0.8554], ["O", 0.4934, 0.997, 0.6646]]}, "definitions": "The barrier for holes is the channel's valence edge less the insulator's, and that for electrons is the insulator's conduction edge less the channel's. By our own rule, the glass's valence edge passes over one filled level for every 20 anions, which in oxides usually puts it 0.2 to 0.7 eV under the highest, and with nitrogen can put it further. Its conduction edge passes over up to as many empty levels that are spread over fewer than ten atoms.", "run_times": ["r²SCAN and HSE06 on the channel's crystal (8 atoms): 8 s on 16 vCPUs (Intel Xeon).", "melt, quench and vibrations of the glass with PET-MAD, 6 runs (93 atoms): 2,270 to 2,633 s each on 4 vCPUs (AMD EPYC).", "r²SCAN relaxation of the glass in the DFT code, 6 runs (93 atoms): 191 to 855 s each on 16 vCPUs (AMD EPYC, Intel Xeon).", "levels of the glass in the DFT code, once with HSE06 and twice with dielectric-dependent PBE0, 6 runs (93 atoms): 351 to 581 s each on 16 vCPUs (AMD EPYC).", "melt and quench of the insulator on the channel with PET-MAD, 10 runs (273 atoms): 1,448 to 2,198 s each on 16 vCPUs (AMD EPYC).", "r²SCAN relaxation of the stack in the DFT code, 10 runs (369 atoms): 221 to 509 s each on 16 vCPUs (AMD EPYC, Intel Xeon)."]}